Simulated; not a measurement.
{"formula": "Ag2ZnAl3", "space_group": "P6_3/mmc", "property": "Bader charges", "method": {"name": "r²SCAN, with Bader's analysis of the density", "program": "our DFT code", "known_error": "In our tests on over 100 crystals, our DFT code's and VASP's mean charges of an element differed by 0.01 e in the median, and by about 0.3 e at most, in perchlorates, where our DFT code's match a calculation with all the electrons."}, "notes": ["A Bader charge is not an oxidation state: in a salt it's usually smaller, and in an alloy it also counts how the atoms share the space.", "Our own script averages the atoms' charges, and gives any maximum of the density on a bond between two like atoms of a non-metal or metalloid to those atoms.", "Electrons between the atoms, as in an electride, count as an atom's unless the density has a maximum there."], "values": {"mean_charges_e": {"Ag": -0.77, "Zn": -0.71, "Al": 0.75}, "mean_basin_volumes_Å3": {"Ag": 20.0, "Zn": 18.2, "Al": 12.8}}, "structure": {"cell": {"a": 2.926, "c": 26.085}, "sites": [["Ag", "4f", "1/3", "2/3", 0.0848], ["Zn", "2b", 0, 0, 0.25], ["Al", "2a", 0, 0, 0], ["Al", "4f", "1/3", "2/3", 0.6693]], "relaxed_in": "r²SCAN", "starting_structure": "a calculated one from the Alexandria database"}, "ground_state": {"method": "r²SCAN", "program": "our DFT code", "energy_above_hull_meV_per_atom": 45, "magnetic_order": "none"}, "run_times": {"this_property": ["Our DFT code, r²SCAN single point with Bader charges (12 atoms, 578 k-points): 33 s on 4 vCPUs (AMD EPYC)."]}}